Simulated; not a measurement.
{"formula": "Ba2InGe", "space_group": "P2_1/m", "property": "magnetic ground state among collinear orders", "method": {"name": "r²SCAN", "program": "dft", "known_error": "On insulators without a U in our tests, it told rightly whether a magnet has a net moment or is an antiferromagnet in 124 of 135, missed measured ordered moments by 0.4 μB on average, and gave an order to 9 of 22 that really have none. Its competing phases and elements may have used any of our builds. Put on one zero, their energies agreed within 0.13 meV per atom in nine of ten, but about one magnetic run in fifty ended in another state."}, "notes": ["The moments are spins alone, and a site's is that within a sphere whose radius is about 0.4 of its atom's shortest bond."], "caution": "Some of these results are doubtful; see the notes after them.", "structure": {"cell": {"a": 6.889, "b": 4.576, "c": 9.978, "beta": 107.75}, "sites": [["Ba", "2e", 0.1944, 0.25, 0.4229], ["Ba", "2e", 0.7186, 0.25, 0.9378], ["In", "2e", 0.6469, 0.25, 0.2819], ["Ge", "2e", 0.1522, 0.25, 0.7849]], "relaxed_in": "r²SCAN", "starting_structure": "a calculated one from the Alexandria database"}, "values": {"magnetic_order": "antiferromagnetic", "kind_of_order_is_decided_in_this_method": true, "net_moment_μB_per_formula_unit": 0.0, "site_moments_μB": {"In": [0.1, -0.1]}, "list_of_orders": [{"order": "the ground state's order", "energy_meV_per_magnetic_atom": -20}, {"order": "parallel spins", "energy_meV_per_magnetic_atom": 0}, {"order": "no moments", "energy_meV_per_magnetic_atom": 41}]}, "ground_state": {"method": "r²SCAN", "program": "dft", "energy_above_hull_meV_per_atom": 22}, "notes_on_the_results": {"notes": ["By their coarse meshes of k-points, the list's energies can be several meV off.", "Spins are parallel out to 4.58 Å, and opposed in all of the In–In pairs at 5.80 Å and in all at 5.83 Å. The spins form alternating (001) layers, 4.2 to 5.4 Å apart.", "This is the lowest state found from seven collinear starts. The list's distances and energies, per In, are from rougher runs with fewer k-points, on the structure relaxed from parallel spins. With the two compared states relaxed and with the full k-points, this state lies 21 meV per In below parallel spins.", "In r²SCAN, a gap as narrow as this crystal's is often half the real one, or less."]}}